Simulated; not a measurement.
{"series": "Defects on As's site in BAs, at a charge of 0, as scatterers of heat", "what_changes": "the guest", "about": "These values are gathered from the members' own records, and the series may have further members that aren't given here. A pair of members is compared in the methods that have both. The methods disagree on it if two put it in opposite orders, each by more than any stated margin, and it's otherwise too close to tell if one is within that margin. Signs are counted likewise. A percentage is null where the mean size is within the margin. Agreement between methods doesn't show that they're right.", "quantities": [{"quantity": "the thermal resistivity that 1e20 defects per cm³ add at 300 K, in m K/kW", "methods_and_checks": ["Each value is from VASP's force constants in that method, our T-matrix for one defect, and phono3py's Boltzmann equation, with our own sum over the three lowest branches. HSE06 and PBEsol take part of their force constants from r²SCAN, so the three aren't independent. Scattering by free carriers is left out, and for dopants that give them the measured added resistivity is typically four times r²SCAN's. For other impurities r²SCAN's is typically off by a factor of 1.6, either way. Both missed our pass mark of 1.5. Defects nearly always lower the conductivity, so the tally of signs says little here."], "members": [{"member": "H", "note": "In r²SCAN the guest has moved 1.0 Å off the site of the As that it replaces, so it isn't a plain substitution.", "r²SCAN": 9.8, "HSE06": 9.71, "PBEsol": 9.99}, {"member": "N", "r²SCAN": 4.09, "HSE06": 3.81, "PBEsol": 4.03}, {"member": "F", "note": "In r²SCAN the guest has moved 0.7 Å off the site of the As that it replaces, so it isn't a plain substitution.", "r²SCAN": 10.2, "HSE06": 9.98, "PBEsol": 10.1}, {"member": "P", "r²SCAN": 3.25, "HSE06": 3.12, "PBEsol": 3.26}, {"member": "S", "note": "It's rough in HSE06 and PBEsol, for a reason that its own record gives. ", "r²SCAN": 5.46, "HSE06": 5.43, "PBEsol": 5.95}, {"member": "Cl", "r²SCAN": 7.29, "HSE06": 7.08, "PBEsol": 7.19}, {"member": "Sb", "r²SCAN": 3.96, "HSE06": 3.78, "PBEsol": 3.86}], "agreement": {"all methods": {"on_each_member's_sign": {"agree": 7, "disagree": 0}, "on_each_pair's_order": {"agree": 21, "disagree": 0}}, "HSE06 against r²SCAN": {"on_each_member's_sign": {"agree": 7, "disagree": 0}, "on_each_pair's_order": {"agree": 21, "disagree": 0}, "mean_difference": -0.163, "mean_absolute_difference_as_percent_of_the_mean_size": 2.6, "mean_absolute_difference_in_changes_between_members_as_percent_of_their_mean_size": 3.1}, "PBEsol against r²SCAN": {"on_each_member's_sign": {"agree": 7, "disagree": 0}, "on_each_pair's_order": {"agree": 21, "disagree": 0}, "mean_difference": 0.0471, "mean_absolute_difference_as_percent_of_the_mean_size": 2.4, "mean_absolute_difference_in_changes_between_members_as_percent_of_their_mean_size": 6.9}}}, {"quantity": "the fall in the conductivity, as a mean over directions, at 300 K with 1e20 defects per cm³, in per cent", "methods_and_checks": ["Each value is from VASP's force constants in that method, our T-matrix for one defect, and phono3py's Boltzmann equation, with our own sum over the three lowest branches. HSE06 and PBEsol take part of their force constants from r²SCAN, so the three aren't independent. Scattering by free carriers is left out, and for dopants that give them the measured added resistivity is typically four times r²SCAN's. For other impurities r²SCAN's is typically off by a factor of 1.6, either way. Both missed our pass mark of 1.5. Defects nearly always lower the conductivity, so the tally of signs says little here."], "members": [{"member": "H", "note": "In r²SCAN the guest has moved 1.0 Å off the site of the As that it replaces, so it isn't a plain substitution.", "r²SCAN": 93.4, "HSE06": 94.0, "PBEsol": 92.6}, {"member": "N", "r²SCAN": 85.5, "HSE06": 86.0, "PBEsol": 83.4}, {"member": "F", "note": "In r²SCAN the guest has moved 0.7 Å off the site of the As that it replaces, so it isn't a plain substitution.", "r²SCAN": 93.7, "HSE06": 94.2, "PBEsol": 92.7}, {"member": "P", "r²SCAN": 82.5, "HSE06": 83.4, "PBEsol": 80.3}, {"member": "S", "note": "It's rough in HSE06 and PBEsol, for a reason that its own record gives. ", "r²SCAN": 88.8, "HSE06": 89.8, "PBEsol": 88.1}, {"member": "Cl", "r²SCAN": 91.3, "HSE06": 92.0, "PBEsol": 90.0}, {"member": "Sb", "r²SCAN": 85.1, "HSE06": 85.9, "PBEsol": 82.8}], "agreement": {"margin": 1.0, "all methods": {"on_each_member's_sign": {"agree": 7, "disagree": 0}, "on_each_pair's_order": {"agree": 19, "disagree": 0, "too_close_to_tell": 2}}, "HSE06 against r²SCAN": {"on_each_member's_sign": {"agree": 7, "disagree": 0}, "on_each_pair's_order": {"agree": 19, "disagree": 0, "too_close_to_tell": 2}, "mean_difference": 0.714, "mean_absolute_difference_as_percent_of_the_mean_size": 0.8, "mean_absolute_difference_in_changes_between_members_as_percent_of_their_mean_size": 4.5}, "PBEsol against r²SCAN": {"on_each_member's_sign": {"agree": 7, "disagree": 0}, "on_each_pair's_order": {"agree": 19, "disagree": 0, "too_close_to_tell": 2}, "mean_difference": -1.49, "mean_absolute_difference_as_percent_of_the_mean_size": 1.7, "mean_absolute_difference_in_changes_between_members_as_percent_of_their_mean_size": 15.5}}}, {"quantity": "the guest's mean stiffness against being moved alone, as a change in per cent from that of the atom that it replaces", "methods_and_checks": ["Each value is from VASP's force constants in that method, our T-matrix for one defect, and phono3py's Boltzmann equation, with our own sum over the three lowest branches. HSE06 and PBEsol take part of their force constants from r²SCAN, so the three aren't independent. Scattering by free carriers is left out, and for dopants that give them the measured added resistivity is typically four times r²SCAN's. For other impurities r²SCAN's is typically off by a factor of 1.6, either way. Both missed our pass mark of 1.5."], "members": [{"member": "H", "note": "In r²SCAN the guest has moved 1.0 Å off the site of the As that it replaces, so it isn't a plain substitution.", "r²SCAN": -50.0, "HSE06": -51.0, "PBEsol": -52.0}, {"member": "N", "r²SCAN": -21.0, "HSE06": -15.0, "PBEsol": -15.0}, {"member": "F", "note": "In r²SCAN the guest has moved 0.7 Å off the site of the As that it replaces, so it isn't a plain substitution.", "r²SCAN": -51.0, "HSE06": -51.0, "PBEsol": -53.0}, {"member": "P", "r²SCAN": 4.0, "HSE06": 4.0, "PBEsol": 4.0}, {"member": "S", "note": "It's rough in HSE06 and PBEsol, for a reason that its own record gives. ", "r²SCAN": -30.0, "HSE06": -29.0, "PBEsol": -36.0}, {"member": "Cl", "r²SCAN": -63.0, "HSE06": -61.0, "PBEsol": -67.0}, {"member": "Sb", "r²SCAN": 4.0, "HSE06": 4.0, "PBEsol": 3.0}], "agreement": {"margin": 2.0, "all methods": {"on_each_member's_sign": {"agree": 7, "disagree": 0}, "on_each_pair's_order": {"agree": 19, "disagree": 0, "too_close_to_tell": 2}}, "HSE06 against r²SCAN": {"on_each_member's_sign": {"agree": 7, "disagree": 0}, "on_each_pair's_order": {"agree": 19, "disagree": 0, "too_close_to_tell": 2}, "mean_difference": 1.14, "mean_absolute_difference_as_percent_of_the_mean_size": 4.5, "mean_absolute_difference_in_changes_between_members_as_percent_of_their_mean_size": 7.6}, "PBEsol against r²SCAN": {"on_each_member's_sign": {"agree": 7, "disagree": 0}, "on_each_pair's_order": {"agree": 19, "disagree": 0, "too_close_to_tell": 2}, "mean_difference": -1.29, "mean_absolute_difference_as_percent_of_the_mean_size": 9.4, "mean_absolute_difference_in_changes_between_members_as_percent_of_their_mean_size": 13.2}}}]}